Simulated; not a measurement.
{"property": "core-level binding energies and their shifts (XPS)", "surface": "TiN(111), with a full layer of O in the places of the next N, and H on one O in three", "species": "The face's own top atoms, with nothing added.", "structure_from": "r²SCAN+rVV10 in our DFT code relaxed it.", "series": ["Core levels of the metals, nitrides and oxides that meet in selective deposition, changing the surface", "Core levels of TiN(111), changing how the surface is ended"], "slab": "The slab was cut from the bulk crystal, with 7 atomic layers, of which 4 are Ti. The lowest 3 are held at the bulk's places. A held layer of O covers its back. Here its cell has 48 Ti, 36 N, 24 O and 4 H in all, on 0.93 nm². The full, ordered layer is an idealised ending.", "definition": "A binding energy is the energy that takes one electron out of that atom's core shell, with the other electrons relaxed and the nuclei held, as in the main line of an X-ray photoelectron spectrum (XPS). It counts from the Fermi level. For a shift from a gas, the clean face's work function is added. A shift is this line less the other, so that a positive one is a higher binding energy. Its initial-state part is the change in the depth of the shell's Kohn–Sham level without a hole, and its final-state part is the rest, which is negative where the hole is better screened. Satellites, multiplets and vibrations are left out.", "method": "Plane-wave PAW DFT in VASP 6.6.1, in r²SCAN, RPBE and PBEsol, all on that one structure, with a cutoff of 450 eV, real-space projectors, Gaussian smearing of 0.15 eV, a shifted 3×3 mesh, and the Coulomb kernel cut off across the vacuum. The PAW files are Ti_sv, N_GW, O and H. Each energy is the difference of two self-consistent total energies, with and without the hole (ΔSCF). The hole is spherical and has no spin, and the rest of the core is frozen. The runs have no spin. The electron goes to the Fermi level. Our own classical correction, for a charge and its mirror image with the calculated dipole, takes out the repulsion of the hole's periodic images. Charges are Bader's, from critic2, and count the hole's own. They're only a rough guide to a shift, since a hole makes its atom's basin swell, and the border between two atoms of one element moves easily. A bond here is a distance within about 0.4 Å of the sum of two covalent radii.", "scale": "The calculation gives only differences, so each functional is made to match one measured line of each element, which no shift depends on: O 1s at 539.9 eV in H2O gas (as given by Ozaki et al., 2016); Ti 2p3/2 at 453.8 eV from the Fermi level in titanium (as given by the X-Ray Data Booklet); N 1s at 405.52 eV in NH3 gas (as given by Jana and Herbert, 2023).", "known_errors": "Our lab check was on faces of metals, clean and with atoms or small molecules. r²SCAN missed 19 measured shifts of the substrate's own top atoms by 0.07 eV on average, or 20% of their mean size (RPBE by 0.06 eV and PBEsol by 0.06 eV), and by 0.1 at most, and had the right sign in 15 of the 15 of 0.2 eV or more. It missed 34 binding energies by 0.20 eV on average, or 0.05% (RPBE by 0.26 eV and PBEsol by 0.27 eV), and by 0.7 at most. In a change of those from one species or surface to another it missed by 0.29 eV, or 23% of the changes' mean size. That met our own marks. It had no case like this one, with such a species on this sort of substrate, so these values' errors may be larger. The scale of Ti is set in a metallic crystal, and carries over to other materials less well. On such scales r²SCAN's binding energies of gases were off from measurements by -0.1 to +0.1 eV for Sn, -1.2 to -0.3 eV for Ti, -1.1 to -0.3 eV for Cr, +0.3 to +0.4 eV for Fe and +0.2 to +0.9 eV for Co (at most 0.3%), and no other element was tested. A distance between such a line and another element's has that error too, and shifts between like compounds should be surer. On the molecules by which we chose the PAW files, r²SCAN's shifts differed on average from those of all-electron PySCF, whose whole core relaxes, by 0.03 eV for O (2%; 8 molecules; 0.05 eV in the final-state part alone), 0.09 eV for Ti (3%; 3 molecules; 0.10 eV in the final-state part alone) and 0.04 eV for N (1%; 8 molecules; 0.02 eV in the final-state part alone). In tests on Al, Cu or Ru, a line moved by 0.02 eV on average and 0.07 at most with the holes twice as far apart, at the same coverage (6 holes, in PBEsol); by 0.01 eV on average and 0.02 at most with a finer k-mesh (6 holes, in PBEsol); by 0.04 eV on average and 0.14 at most with a cutoff of 600 eV and exact projectors (6 holes, in r²SCAN). At the top of a tall species the holes' distance moved one by 0.11 eV. No thicker slab of a metal was tested. A line also depends on its structure: bonds 0.02 Å shorter moved one molecule's Hf 4f by 0.22 eV.", "substrate": {"about": "Its own lines are of a hole in a supercell of 128 atoms of the bulk crystal, at the slab's calculated lattice. The scales' crystals have lattices of their own, so even a pure metal's line can differ a little from the one that sets its scale.", "binding_energy_eV": {"Ti 2p3/2": {"r²SCAN": 454.73, "RPBE": 454.75, "PBEsol": 454.76}, "N 1s": {"r²SCAN": 397.22, "RPBE": 397.22, "PBEsol": 397.43}}, "clean_face's_work_function_eV": {"r²SCAN": 3.48, "RPBE": 3.35, "PBEsol": 3.56}}, "lines": [{"line": "O 1s", "atom": "O1", "which_is": "O bonded to H and 3 Ti", "atoms_like_it_with_itself": 4, "bond_lengths_ang": {"H": [0.96], "Ti": [2.13, 2.13, 2.13]}, "height_over_the_clean_face's_outermost_heavy_atom_ang": 0.0, "binding_energy_eV": {"r²SCAN": 532.67, "RPBE": 532.45, "PBEsol": 532.58}, "in_r²SCAN": {"bader_charge_without_and_with_the_hole_e": [-1.36, -0.88], "correction_for_the_hole's_images_already_included_eV": -0.01}}, {"line": "Ti 2p3/2", "atom": "Ti2", "which_is": "Ti bonded to 3 O and 3 N", "atoms_like_it_with_itself": 12, "bond_lengths_ang": {"O": [1.97, 1.97, 2.13], "N": [2.03, 2.12, 2.12]}, "height_over_the_clean_face's_outermost_heavy_atom_ang": -1.1, "binding_energy_eV": {"r²SCAN": 455.04, "RPBE": 455.03, "PBEsol": 455.03}, "shifts": [{"from": "the substrate's own line", "eV": {"r²SCAN": 0.31, "RPBE": 0.28, "PBEsol": 0.27}, "initial-state_part_in_r²SCAN_eV": 0.43, "final-state_part_in_r²SCAN_eV": -0.12}], "in_r²SCAN": {"bader_charge_without_and_with_the_hole_e": [1.96, 1.58], "correction_for_the_hole's_images_already_included_eV": 0.0}}, {"line": "N 1s", "atom": "N3", "which_is": "N bonded to 6 Ti", "atoms_like_it_with_itself": 12, "bond_lengths_ang": {"Ti": [2.03, 2.1, 2.12, 2.12, 2.13, 2.13]}, "height_over_the_clean_face's_outermost_heavy_atom_ang": -2.3, "binding_energy_eV": {"r²SCAN": 397.35, "RPBE": 397.34, "PBEsol": 397.56}, "shifts": [{"from": "the substrate's own line", "eV": {"r²SCAN": 0.13, "RPBE": 0.13, "PBEsol": 0.12}, "initial-state_part_in_r²SCAN_eV": 0.08, "final-state_part_in_r²SCAN_eV": 0.05}], "in_r²SCAN": {"bader_charge_without_and_with_the_hole_e": [-1.8, -1.51], "correction_for_the_hole's_images_already_included_eV": 0.0}}, {"line": "O 1s", "atom": "O4", "which_is": "O bonded to 3 Ti", "atoms_like_it_with_itself": 8, "bond_lengths_ang": {"Ti": [1.97, 1.97, 1.97]}, "height_over_the_clean_face's_outermost_heavy_atom_ang": -0.1, "binding_energy_eV": {"r²SCAN": 530.14, "RPBE": 530.04, "PBEsol": 530.24}, "in_r²SCAN": {"bader_charge_without_and_with_the_hole_e": [-1.21, -0.8], "correction_for_the_hole's_images_already_included_eV": 0.0}}, {"line": "Ti 2p3/2", "atom": "Ti5", "which_is": "Ti bonded to 6 N", "atoms_like_it_with_itself": 12, "bond_lengths_ang": {"N": [2.11, 2.11, 2.12, 2.13, 2.13, 2.13]}, "height_over_the_clean_face's_outermost_heavy_atom_ang": -3.6, "binding_energy_eV": {"r²SCAN": 454.6, "RPBE": 454.65, "PBEsol": 454.66}, "shifts": [{"from": "the substrate's own line", "eV": {"r²SCAN": -0.12, "RPBE": -0.11, "PBEsol": -0.1}, "initial-state_part_in_r²SCAN_eV": -0.13, "final-state_part_in_r²SCAN_eV": 0.01}], "in_r²SCAN": {"bader_charge_without_and_with_the_hole_e": [1.76, 1.39], "range_of_the_like_atoms'_initial-state_shifts_from_this_one_eV": [0.0, 0.16], "correction_for_the_hole's_images_already_included_eV": 0.0}}], "agreement_of_the_functionals": {"shifts_whose_sign_they_agree_on": 3, "shifts_whose_sign_they_disagree_on": 0, "their_mean_span": "0.03 eV, or 14% of the shifts' mean size"}, "structure": {"about": "In Å, with z along the outward normal. The atoms with lines are numbered, and the slab's nearest atoms follow.", "cell_ang": [[10.347, 0.0, 0.0], [-5.174, 8.961, 0.0], [0.0, 0.0, 21.0]], "atoms": ["O1 0.00 0.00 0.00", "Ti2 -1.68 -2.92 -1.13", "N3 1.71 0.00 -2.31", "O4 -5.17 -2.99 -0.11", "Ti5 0.00 -5.97 -3.55", "H 0.00 0.00 0.96", "Ti -4.39 -4.48 -1.13", "Ti -4.27 -1.56 -1.13", "Ti -6.86 -2.92 -1.13", "O -2.59 -1.49 -0.11", "O 0.00 -2.99 -0.11", "N -0.85 -1.48 -2.31", "Ti 3.37 0.00 -1.13", "Ti 0.00 0.00 -3.53", "N -1.72 -5.97 -4.77", "N 0.86 -7.47 -4.77", "N 0.87 -4.48 -4.77", "N -0.87 -4.48 -2.31", "N -3.44 -3.00 -2.31", "Ti 0.90 -1.56 -1.13", "Ti 0.90 1.56 -1.13", "Ti -2.58 -7.47 -3.55", "Ti 2.59 -1.49 -3.55", "N -0.85 -7.48 -2.31", "N 1.73 -5.96 -2.31", "Ti -1.80 0.00 -1.13", "O -2.59 -4.48 0.00", "H -2.59 -4.48 0.96", "N -6.05 -4.48 -2.31"]}, "run_times": ["the ground state of a slab in VASP, in PBEsol and then RPBE and then r²SCAN (112 atoms): 3,274 s on 16 vCPUs (AMD EPYC).", "a core hole of a slab in VASP, in PBEsol and then RPBE and then r²SCAN, 5 runs (112 atoms): 2,003 to 2,899 s each on 16 vCPUs (AMD EPYC).", "a ground state or a core hole in VASP, with no result as it ran out of memory: 20 s on 16 vCPUs (Intel Xeon).", "the ground state of a crystal in VASP, in PBEsol and then RPBE and then r²SCAN (128 atoms): 4,989 s on 32 vCPUs (Intel Xeon).", "a core hole of a crystal in VASP, in PBEsol and then RPBE and then r²SCAN, 2 runs (128 atoms): 7,140 to 7,845 s each on 16 vCPUs (AMD EPYC, Intel Xeon)."]}